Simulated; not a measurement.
{"material": "amorphous SiO₂/largely crystalline HfO₂ with an oxide layer of 75% Al and 25% W", "family": "dipole layers between amorphous silica and largely crystalline hafnia", "design": {"dopant": "W", "codopant": "Al", "share": 75}, "added_cations_1e14_per_cm2": {"Al": 5.44, "W": 1.81}, "method": "Learned potentials made this structure. NEP89 quenched the two films, and PET-MAD relaxed them, and then, with every mass set to 25 u, melted the middle of the stack at 5000 K, held it at 3200 K for 4.5 ps, cooled it to 1400 K in 9 ps and then to 100 K, and relaxed it. r²SCAN at 500 eV (PAW, Γ point, dipole correction) then relaxed it for up to 12 steps, towards 0.12 eV/Å. Atoms tagged 0 stayed where the potentials put them, and those tagged 2 moved as one body. The undoped stacks' and crystalline oxides' values were calculated beforehand in the DFT code, with the same PAW files. A threshold shift is the vacuum step of a blank, which is the same stack with a layer of HfO₂, less this stack's.", "check_against_measurements": "This method missed its check: for six elements, differences between mean shifts were 0.32 V off, where 0.25 was allowed and predicting no change gives 0.44. That supports a large change's direction, and not its size. The other quantities are unchecked. Measured with Al alone, in other stacks: +40 mV for each 10¹⁴/cm² (Suarez-Segovia et al., IEEE Electron Device Letters), and +0.12 V for 0.56 nm of its oxide (Zheng et al., IEEE Transactions on Electron Devices, 2022). No measured shift was compared for W.", "limits": "There is no silicon channel, gate metal or fixed charge, and the layer was put at the interface by hand. The potentials have no explicit long-range electrostatics. PET-MAD's energies favour large dipoles more than r²SCAN's do, so it probably exaggerates differences between layers. The slab's free faces can set its gap. The melt's height is fixed by an assumed volume for each oxide, which the added thickness mostly repeats.", "note": "This is one small glass. Its step scatters from glass to glass by 0.6 to 1.2 V, depending on the layer, so only the mean of many is a prediction. A state's shares are as the DFT code divides it among the atoms, and another division would give other shares.", "zero_of_the_shifts": "The blank only adds HfO₂ to HfO₂, which should shift nothing, yet its vacuum step lies 0.26 ± 0.05 V from that of the stack with no layer, for an unknown cause. So the zero of these shifts is unsure by about that much, and those from the blank were mostly more negative than the measured ones.", "threshold_shift_of_all_cells_V": {"mean": 0.065, "standard_error": 0.077, "cells": 125, "mean_from_the_stack_with_no_layer": 0.329}, "r2SCAN": {"vacuum_step_hafnia_less_silica_eV": -1.756, "slab_gap_eV": 2.899, "highest_filled_state_shares": {"O": 0.94, "Si": 0.0, "Hf": 0.01, "Al": 0.04, "W": 0.0}, "lowest_empty_state_shares": {"O": 0.4, "Si": 0.01, "Hf": 0.04, "Al": 0.01, "W": 0.54}, "threshold_shift_V": 0.702, "largest_force_left_eV_per_angstrom": 0.115, "dopants": {"Al": {"effective_coordination_number": 4.1, "oxygen_bond_angstrom": 1.778, "share_of_its_oxygens_on_Si": 0.16, "share_of_its_oxygens_on_Hf": 0.63}, "W": {"effective_coordination_number": 4.67, "oxygen_bond_angstrom": 1.83, "share_of_its_oxygens_on_Si": 0.1, "share_of_its_oxygens_on_Hf": 0.7}}, "Si_O_Si_bridges": 45, "oxygens_on_one_Si": 6, "O_O_bonds": 0}, "structure_from_the_learned_potentials": {"cell_angstrom": [10.5, 10.5, 29.0], "elements": "O Si O O O Si Si Si Si O O Si O O Si O O Si O O O Si O O O O O Si Si Si O O O O O Si O Si O Si O O O Si Si O O O Si Si O O Si O Si O O O O O O Si O O Si O O O O O O Si Hf O O Hf O Hf O Hf O O Hf O Hf O O O O O Hf Hf Hf O O Hf O O O Hf O Hf O Hf O O O O Hf Hf Hf Hf O Hf O O O Hf O O O O O Hf O Hf O O O O Hf O O O O Hf O O O O O Hf O O O O O O Al O O O Al W O O O Al W O O O Al Al Al O O", "tags": "00010110100001111010110111100011010001011100000110011110100001100101011122221121112222111111222122112222111122111222211221212211111221112122221111111111111111111111111", "positions_angstrom": [[9.705, 2.914, 5.255], [5.353, 4.503, 6.666], [2.316, 9.972, 5.78], [6.246, 3.491, 10.448], [0.91, 6.389, 7.596], [9.223, 6.042, 11.988], [4.984, 2.629, 13.685], [0.956, 6.766, 5.996], [1.596, 7.115, 11.603], [6.154, 0.969, 7.861], [7.594, 1.298, 5.693], [10.492, 2.656, 8.405], [0.578, 3.699, 7.31], [7.315, 8.604, 10.126], [4.867, 2.708, 10.805], [1.536, 7.298, 9.983], [1.75, 10.24, 10.482], [9.18, 1.547, 6.032], [5.422, 10.219, 10.149], [6.654, 5.392, 6.286], [1.206, 3.621, 11.637], [1.445, 9.94, 12.078], [1.204, 1.643, 8.783], [9.027, 2.534, 15.716], [8.813, 6.57, 10.512], [5.128, 1.964, 12.211], [0.194, 6.647, 12.246], [7.882, 5.614, 7.292], [3.874, 9.891, 6.316], [2.011, 6.292, 8.781], [9.498, 6.751, 19.738], [6.311, 6.186, 9.935], [5.508, 2.968, 6.149], [2.612, 5.897, 11.885], [10.183, 0.298, 5.682], [0.75, 9.684, 6.245], [4.953, 0.424, 5.614], [7.604, 7.141, 9.598], [9.308, 1.839, 7.63], [2.405, 4.524, 11.055], [9.784, 0.166, 9.802], [3.789, 3.797, 11.203], [0.666, 5.363, 5.173], [6.073, 1.426, 6.296], [3.725, 6.947, 6.479], [9.153, 5.271, 6.447], [5.13, 4.514, 8.287], [2.14, 4.84, 9.474], [10.153, 3.311, 11.307], [10.303, 4.247, 5.988], [4.221, 5.457, 6.021], [9.925, 3.374, 9.713], [0.809, 0.119, 9.214], [7.757, 0.256, 11.474], [6.32, 4.667, 9.366], [3.804, 10.355, 7.88], [9.72, 1.881, 11.882], [2.442, 7.147, 5.543], [4.506, 8.368, 6.241], [0.769, 9.697, 7.878], [0.193, 8.203, 5.779], [6.601, 9.657, 11.128], [4.596, 4.112, 14.119], [7.91, 7.113, 7.942], [4.909, 0.551, 8.83], [10.291, 9.89, 12.224], [7.689, 4.542, 8.513], [4.307, 1.871, 9.554], [3.37, 6.848, 8.075], [2.105, 0.425, 13.114], [6.179, 9.106, 12.594], [9.353, 0.396, 11.347], [0.937, 6.466, 23.388], [0.928, 2.464, 21.82], [0.937, 4.989, 22.004], [4.435, 1.212, 23.401], [9.671, 9.348, 20.168], [9.698, 7.979, 18.122], [2.686, 5.316, 23.82], [0.872, 0.012, 19.601], [7.958, 9.115, 18.04], [2.667, 6.829, 19.949], [6.184, 3.876, 22.294], [6.187, 0.064, 23.827], [0.933, 1.209, 23.4], [7.933, 10.243, 22.006], [2.992, 3.079, 16.922], [0.28, 3.398, 17.674], [2.295, 5.274, 15.074], [4.503, 7.854, 17.852], [6.0, 3.042, 18.694], [4.597, 0.307, 19.894], [7.935, 6.465, 23.391], [4.431, 7.713, 21.813], [0.935, 10.244, 21.999], [4.079, 4.707, 15.983], [2.684, 2.506, 23.775], [7.93, 2.466, 21.815], [0.773, 9.222, 18.149], [6.43, 7.533, 17.016], [6.187, 7.755, 23.768], [7.934, 1.214, 23.399], [4.436, 10.24, 22.012], [2.685, 3.874, 22.299], [9.486, 1.275, 19.262], [8.263, 6.5, 17.24], [1.794, 1.473, 18.583], [9.766, 4.211, 20.168], [6.184, 9.127, 22.296], [9.684, 9.13, 22.285], [3.613, 9.128, 16.489], [8.86, 6.51, 15.241], [6.11, 9.441, 20.202], [4.435, 6.46, 23.396], [2.678, 7.758, 23.766], [9.677, 2.51, 23.777], [7.93, 7.715, 21.806], [0.958, 5.92, 20.021], [5.569, 6.089, 16.015], [9.686, 5.32, 23.818], [4.434, 4.989, 22.005], [2.912, 5.883, 17.332], [9.685, 7.761, 23.756], [4.27, 6.229, 18.983], [4.431, 2.462, 21.815], [2.683, 9.126, 22.291], [6.252, 4.266, 20.246], [2.601, 0.336, 16.102], [7.475, 0.119, 14.79], [10.334, 7.617, 15.957], [7.889, 5.451, 19.658], [9.686, 0.066, 23.816], [6.185, 5.314, 23.819], [10.368, 5.103, 15.582], [4.156, 1.626, 14.593], [7.912, 10.327, 19.665], [2.68, 0.064, 23.819], [6.368, 6.621, 19.01], [7.934, 4.993, 22.003], [0.937, 7.715, 21.802], [6.182, 2.506, 23.77], [9.683, 3.878, 22.3], [4.224, 10.406, 17.946], [2.16, 4.259, 19.768], [4.885, 4.532, 17.948], [5.279, 9.018, 15.517], [2.298, 7.854, 15.675], [8.388, 6.408, 13.307], [2.391, 1.284, 14.584], [7.976, 3.804, 18.394], [1.171, 2.449, 14.885], [9.218, 4.424, 11.978], [3.249, 1.361, 17.469], [1.421, 6.37, 16.214], [0.639, 6.324, 17.97], [2.045, 8.455, 12.348], [7.529, 8.015, 15.249], [6.552, 9.123, 14.286], [7.453, 1.788, 15.389], [6.554, 1.306, 19.57], [4.212, 2.106, 18.962], [6.407, 2.016, 16.794], [0.155, 3.345, 15.868], [1.934, 3.239, 18.382], [9.504, 3.0, 18.882], [6.66, 2.682, 14.076], [2.733, 9.95, 20.237]]}, "structure_after_r2SCAN": {"cell_angstrom": [10.5, 10.5, 29.0], "elements": "O Si O O O Si Si Si Si O O Si O O Si O O Si O O O Si O O O O O Si Si Si O O O O O Si O Si O Si O O O Si Si O O O Si Si O O Si O Si O O O O O O Si O O Si O O O O O O Si Hf O O Hf O Hf O Hf O O Hf O Hf O O O O O Hf Hf Hf O O Hf O O O Hf O Hf O Hf O O O O Hf Hf Hf Hf O Hf O O O Hf O O O O O Hf O Hf O O O O Hf O O O O Hf O O O O O Hf O O O O O O Al O O O Al W O O O Al W O O O Al Al Al O O", "tags": "00010110100001111010110111100011010001011100000110011110100001100101011122221121112222111111222122112222111122111222211221212211111221112122221111111111111111111111111", "positions_angstrom": [[9.705, 2.914, 5.255], [5.353, 4.503, 6.666], [2.316, 9.972, 5.78], [6.29, 3.422, 10.412], [0.91, 6.389, 7.596], [9.227, 6.026, 11.964], [4.81, 2.651, 13.603], [0.956, 6.766, 5.996], [1.558, 7.107, 11.605], [6.154, 0.969, 7.861], [7.594, 1.298, 5.693], [10.492, 2.656, 8.405], [0.578, 3.699, 7.31], [7.353, 8.566, 10.131], [4.861, 2.724, 10.747], [1.523, 7.28, 9.987], [1.763, 10.196, 10.422], [9.18, 1.547, 6.032], [5.443, 10.209, 10.111], [6.654, 5.392, 6.286], [1.323, 3.447, 11.554], [1.459, 9.91, 12.008], [1.204, 1.643, 8.783], [8.871, 2.434, 15.539], [8.83, 6.47, 10.458], [4.977, 1.951, 12.155], [0.123, 6.776, 12.266], [7.882, 5.614, 7.292], [3.874, 9.891, 6.316], [2.011, 6.292, 8.781], [9.186, 6.731, 19.559], [6.317, 6.156, 9.951], [5.508, 2.968, 6.149], [2.498, 5.837, 11.906], [10.183, 0.298, 5.682], [0.75, 9.684, 6.245], [4.953, 0.424, 5.614], [7.615, 7.101, 9.591], [9.308, 1.839, 7.63], [2.423, 4.495, 11.012], [9.778, 0.174, 9.793], [3.9, 3.942, 11.072], [0.666, 5.363, 5.173], [6.073, 1.426, 6.296], [3.725, 6.947, 6.479], [9.153, 5.271, 6.447], [5.13, 4.514, 8.287], [2.11, 4.834, 9.451], [10.228, 3.253, 11.313], [10.303, 4.247, 5.988], [4.221, 5.457, 6.021], [9.931, 3.36, 9.727], [0.801, 0.12, 9.198], [7.76, 0.192, 11.498], [6.324, 4.644, 9.368], [3.804, 10.355, 7.88], [9.709, 1.849, 11.885], [2.442, 7.147, 5.543], [4.506, 8.368, 6.241], [0.769, 9.697, 7.878], [0.193, 8.203, 5.779], [6.595, 9.619, 11.089], [4.372, 4.134, 13.958], [7.91, 7.113, 7.942], [4.909, 0.551, 8.83], [10.311, 9.85, 12.183], [7.689, 4.542, 8.513], [4.28, 1.867, 9.527], [3.37, 6.848, 8.075], [2.114, 0.452, 12.982], [6.046, 9.046, 12.489], [9.351, 0.364, 11.343], [0.602, 6.344, 23.109], [0.594, 2.341, 21.541], [0.602, 4.867, 21.725], [4.1, 1.09, 23.121], [9.337, 9.319, 19.89], [9.383, 8.009, 17.964], [2.351, 5.193, 23.541], [0.555, 0.021, 19.357], [7.619, 9.102, 17.824], [2.297, 6.878, 19.701], [5.849, 3.753, 22.015], [5.852, -0.059, 23.547], [0.598, 1.086, 23.12], [7.598, 10.12, 21.726], [2.692, 3.097, 16.71], [0.028, 3.408, 17.439], [2.011, 5.356, 14.856], [4.13, 7.856, 17.663], [5.702, 3.013, 18.429], [4.278, 0.331, 19.696], [7.6, 6.342, 23.111], [4.096, 7.59, 21.533], [0.6, 10.122, 21.719], [3.783, 4.75, 15.786], [2.348, 2.383, 23.495], [7.595, 2.343, 21.535], [0.474, 9.231, 17.917], [6.076, 7.567, 16.915], [5.852, 7.633, 23.489], [7.599, 1.091, 23.119], [4.101, 10.118, 21.732], [2.35, 3.751, 22.019], [9.152, 1.255, 18.958], [7.917, 6.431, 17.212], [1.494, 1.488, 18.38], [9.43, 4.15, 19.882], [5.85, 9.004, 22.017], [9.349, 9.007, 22.005], [3.307, 9.162, 16.3], [8.503, 6.428, 15.151], [5.776, 9.424, 19.938], [4.1, 6.337, 23.116], [2.344, 7.636, 23.486], [9.342, 2.387, 23.497], [7.596, 7.592, 21.526], [0.627, 5.912, 19.81], [5.272, 6.124, 15.846], [9.351, 5.198, 23.539], [4.099, 4.866, 21.726], [2.573, 5.869, 17.145], [9.35, 7.638, 23.476], [3.901, 6.208, 18.789], [4.096, 2.339, 21.536], [2.348, 9.004, 22.011], [6.001, 4.204, 19.964], [2.301, 0.378, 15.919], [7.281, 0.06, 14.608], [9.947, 7.59, 15.799], [7.59, 5.446, 19.259], [9.351, -0.057, 23.537], [5.85, 5.191, 23.539], [10.079, 5.087, 15.404], [4.006, 1.668, 14.556], [7.571, 10.338, 19.441], [2.345, -0.059, 23.54], [5.971, 6.626, 18.85], [7.599, 4.87, 21.724], [0.602, 7.592, 21.522], [5.847, 2.384, 23.49], [9.348, 3.755, 22.02], [3.93, 10.422, 17.746], [1.917, 4.272, 19.564], [4.601, 4.526, 17.716], [4.999, 9.045, 15.374], [1.922, 7.913, 15.547], [8.245, 6.362, 13.194], [2.22, 1.36, 14.429], [7.679, 3.762, 18.039], [0.982, 2.526, 14.59], [9.404, 4.418, 12.042], [2.964, 1.384, 17.272], [1.096, 6.394, 16.023], [0.317, 6.344, 17.781], [2.083, 8.442, 12.318], [7.231, 7.958, 15.16], [6.305, 9.076, 14.182], [7.286, 1.714, 15.23], [6.212, 1.307, 19.393], [3.899, 2.126, 18.735], [6.247, 1.848, 16.643], [-0.043, 3.342, 15.632], [1.662, 3.253, 18.179], [9.198, 2.978, 18.566], [6.478, 2.733, 14.015], [2.402, 9.949, 19.995]]}, "run_times": ["melt and quench of 2 cells with the learned potential PET-MAD, 64 runs (167 atoms): 2,477 to 5,431 s each on 4 vCPUs (AMD EPYC, Intel Xeon).", "r²SCAN relaxation, 128 runs (167 atoms): 90 to 1,024 s each on 16 vCPUs (AMD EPYC, Intel Xeon).", "HSE06 single point, 4 runs (167 atoms): 403 to 511 s each on 16 vCPUs (AMD EPYC)."]}